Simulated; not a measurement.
{"formula": "HfTa2Cr8Al", "space_group": "P3m1", "property": "orbital make-up of the electronic states", "method": {"name": "r²SCAN, with Löwdin's projections of the states", "program": "our DFT code", "known_error": "In our tests on 61 crystals, our DFT code and VASP agreed within 0.05 eV on a centre and 1 point on a share nine times in ten, but another choice of orbitals often changes a share by 10 to 60% of itself, and typically moves a centre by 0.1 eV, or by 0.3 for an early metal's d and 0.7 for a metal's p."}, "notes": ["Our DFT code projects the states on free atoms' orbitals, made orthogonal by Löwdin's method, and our own script averages over energy, so counts and shares are approximate.", "A shell's centre is the mean energy of the middle 80% of its filled states, over all its element's atoms, and its marks are the means around their 10% and 90% points. Its count includes its share of the bonds, so a formally empty shell has one too.", "Energies are from the Fermi level, and states are counted down to −17 eV. A shell may have gaps between its marks, so its centre is a mean and needn't be a level. Weight in a distant band can pull a mark far out, and the centre too.", "Densities of states are of both spins, and are converged to about 5%, except beside narrow peaks and in dips. Those at the Fermi level are averaged over about 0.1 eV, so beside a steep edge they take in its tail.", "The rest of the states lies in shells that aren't named, such as most elements' outer s, or in no orbital, as between the atoms. Most metals' empty p shells aren't projected on, so their neighbours' counts and shares take in part of that weight.", "These states are calculated without spin–orbit coupling, which would split Hf 5d and Ta 5d.", "The remaining notes are on the crystal's structure and ground state.", "r²SCAN puts the magnetic metals Cr, Fe and Co too low in energy beside many of their compounds, so one that has been made can seem unstable, most of all where that element is among its competing phases."], "values": {"filled_shells": {"Hf 5d": {"electrons_per_atom": 3.1, "centre_eV": -2.11, "lower_mark_eV": -4.2, "upper_mark_eV": -0.6}, "Ta 5d": {"electrons_per_atom": 3.9, "centre_eV": -2.14, "lower_mark_eV": -4.1, "upper_mark_eV": -0.7}, "Cr 3d": {"electrons_per_atom": 5.2, "centre_eV": -1.86, "lower_mark_eV": -3.7, "upper_mark_eV": -0.5}, "Al 3p": {"electrons_per_atom": 2.4, "centre_eV": -3.19, "lower_mark_eV": -5.4, "upper_mark_eV": -1.1}}, "states_at_the_fermi_level_per_eV_per_atom": 0.62, "mean_states_per_eV_per_atom_in_ranges_from_the_fermi_level": {"−1.5 to 0 eV": 1.28, "−0.3 to 0 eV": 0.73, "0 to 0.3 eV": 0.53, "0 to 1.5 eV": 1.0}, "shares_at_the_fermi_level_percent": {"Cr 3d": 76, "Ta 5d": 8, "Hf 5d": 4, "Al 3p": 1, "the rest": 11}, "states_at_the_fermi_level_per_eV_per_atom_of_its_element": {"Hf 5d": 0.3, "Ta 5d": 0.31, "Cr 3d": 0.71, "Al 3p": 0.098}}, "structure": {"cell": {"a": 4.865, "c": 7.983}, "sites": [["Hf", "1a", 0, 0, 0], ["Ta", "1b", "1/3", "2/3", 0.1267], ["Ta", "1b", "1/3", "2/3", 0.5033], ["Cr", "1c", "2/3", "1/3", 0.0615], ["Cr", "1c", "2/3", "1/3", 0.5619], ["Cr", "3d", 0.4974, 0.5026, 0.8084], ["Cr", "3d", 0.8368, 0.1632, 0.3165], ["Al", "1a", 0, 0, 0.6243]], "relaxed_in": "r²SCAN", "starting_structure": "a calculated one, made by putting other elements into a structure from the Materials Project or the Crystallography Open Database and relaxing it with the learned potential PET-OMat"}, "ground_state": {"method": "r²SCAN", "program": "our DFT code", "energy_above_hull_meV_per_atom": 179, "magnetic_order": "none"}, "notes_on_the_results": {"notes": ["Within 1.5 eV of the Fermi level the density of states, per eV and atom and averaged over about 0.1 eV, is highest (2.41) at the lower end of that range. Within 1.5 eV of the Fermi level it is lowest (0.49) at +0.20 eV."]}, "run_times": {"this_property": ["Our DFT code, r²SCAN single point with density of states (12 atoms, 405 k-points, 2,304-point k-mesh for the density of states): 58 s on 16 vCPUs (AMD EPYC)."]}}